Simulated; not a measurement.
{"material": "Cd on CdS(10-10)", "family": "semiconductors under one contact", "design": {"semiconductor": "CdS", "face": "(10-10)", "contact": "Cd"}, "name": "Cd on CdS(10-10)", "semiconductor": "CdS", "semiconductor_face": "(10-10)", "contact": "Cd", "contact_structure": "hcp", "contact_space_group": "P6_3/mmc", "spin": "none, so any magnetic order is left out", "terminating_element": null, "segregated_element": null, "method": "Periodic cells of alternating semiconductor and contact, each with two interfaces and its own orientation of the contact, which takes the strain. The learned potential PET-MAD chose each cell's endings and arrangement. Our DFT code then relaxed all but the semiconductor's middle in r²SCAN (PAW, 480 eV). A barrier joins r²SCAN's Fermi level to the bulk's HSE06 band edges through the electrostatic potential in that middle, with spin–orbit coupling in the valence edge. It and the interface energy are means of the cell's two interfaces. The interface energy is against the bulk semiconductor and the strained contact, whose strain energy is the learned potential's, at the chemical potentials given, which are in the middle of any range that is left free, and against the pure element for any added atoms. That with no reservoir has each cell at the potentials that favour it least, of those that the two crystals allow. A relaxation has settled once its forces are under 0.12 eV/Å and the next step promises under 0.03 eV, or once they are under 0.35 eV/Å and two steps have gained under 0.03 eV.", "check_against_measurements": {"summary": "The calculated electron barriers were compared with 84 published values, for cleanly laid metals and a few silicides on 16 semiconductors, and their difference between two semiconductors under one contact was 0.42 eV off (root mean square), or 0.38 eV without two partly finished cases. Diamond, SiC, GaN and ZnO were then set aside, as their barriers had been 0.6 to 1.2 eV off in separate checks of changing the contact, and on the other eleven it was 0.30 eV off, against 0.58 eV for predicting none, with barriers that were 0.16 eV too low on average, and nearly 0.4 eV on ZnS, ZnTe and CdTe. The difference between two contacts on one III–V crystal was worse than predicting none, and so was that between two nitrides or other such compounds on Si or Ge. On Ge, counting a later comparison, six of the seven contacts that were calculated under 0.35 eV measure 0.49 to 0.60. The ordered alloys, InAs, GaSb, AlSb, AlP, BP, BAs, BeTe, CdSe, the polar faces of CdS, compound contacts on any of these but Si and Ge, hole barriers, interface energies and the effect of changing the face are unchecked.", "properties": {"electron barrier": {"bar": "missed, with an error in a change of 0.42 eV, against a bar of 0.40 and 1.50 for predicting no change, once two partly finished cases are counted", "least_change_taken_as_resolved": "0.45 eV"}}, "failed": {"a barrier's change between two contacts on one III–V crystal": "an error in a change of 0.22 eV, against a bar of 0.40 and 0.17 for predicting no change", "a barrier's change between two nitrides or other such compounds on Si or Ge": "an error in a change of 0.36 eV, against a bar of 0.40 and 0.26 for predicting no change"}}, "notes": ["every interface is clean and at 0 K; the search lets the outer 3 to 4 Å of each crystal mix, which for a reactive metal can take up most or all of the contact, as that may be only 11 Å thick", "the search is short and can miss the lowest arrangement, and the barriers have no image lowering or band bending", "the k-mesh is shifted to leave out the zone's centre, so states at a band's very edge aren't sampled; a negative barrier means that the Fermi level lies in the band, and its size is rough", "VASP supplied the band edges' small steps from the k-mesh to the true extrema, and the spin–orbit shift"], "electron_barrier_eV": 0.34, "hole_barrier_eV": 1.82, "hse06_band_gap_eV": 2.16, "interface_energy_J_per_m2": 0.46, "interface_energy_with_no_reservoir_J_per_m2": 0.46, "values_are": "means over the cells", "cells_without_a_result": 0, "barrier_standard_error_eV": 0.1, "barrier_standard_error_is": "from the 0.14 eV by which such a contact's cells usually scatter", "chemical_potentials_against_the_elements_eV": {"Cd": 0.0, "S": -1.62}, "cells": [{"contact_face": "(0001)", "contact_strains_percent": [4.7, -3.3], "area_angstrom2": 84.8, "formula": "Cd108S42", "electron_barrier_eV": 0.36, "hole_barrier_eV": 1.8, "interface_energy_J_per_m2": 0.47, "k_mesh": [4, 4, 1], "largest_force_eV_per_angstrom": 0.033, "relaxation_settled": true, "thickest_mixed_layer_angstrom": 0.0, "contact_atoms": 66, "contact_atoms_over_3.6_angstrom_from_the_semiconductors": 46, "structure_from_the_learned_potential": {"lattice_angstrom": [[4.17, 6.778, 0.0], [-8.341, 6.778, 0.0], [4.399, -2.467, 42.757]], "species": ["Cd", "Cd", "Cd", "Cd", "Cd", "Cd", "Cd", "Cd", "Cd", "Cd", "Cd", "Cd", "Cd", "Cd", "Cd", "Cd", "Cd", "Cd", "Cd", "Cd", "Cd", "Cd", "Cd", "Cd", "Cd", "S", "S", "S", "S", "S", "S", "Cd", "Cd", "Cd", "Cd", "Cd", "S", "Cd", "S", "S", "Cd", "S", "Cd", "S", "Cd", "S", "Cd", "S", "Cd", "S", "Cd", "S", "Cd", "S", "Cd", "S", "Cd", "S", "Cd", "S", "Cd", "S", "Cd", "S", "Cd", "S", "Cd", "S", "Cd", "S", "Cd", "S", "Cd", "S", "Cd", "S", "Cd", "S", "Cd", "S", "Cd", "S", "Cd", "S", "Cd", "S", "Cd", "S", "S", "S", "Cd", "S", "Cd", "Cd", "Cd", "Cd", "Cd", "S", "S", "S", "S", "S", "S", "Cd", "Cd", "Cd", "Cd", "Cd", "Cd", "Cd", "Cd", "Cd", "Cd", "Cd", "Cd", "Cd", "Cd", "Cd", "Cd", "Cd", "Cd", "Cd", "Cd", "Cd", "Cd", "Cd", "Cd", "Cd", "Cd", "Cd", "Cd", "Cd", "Cd", "Cd", "Cd", "Cd", "Cd", "Cd", "Cd", "Cd", "Cd", "Cd", "Cd", "Cd", "Cd", "Cd", "Cd", "Cd", "Cd", "Cd"], "cartesian_positions_angstrom": [[-2.517, 3.322, -17.331], [-3.665, 12.547, -17.177], [-5.169, 4.512, -17.292], [-2.897, 6.418, -17.146], [-0.222, 5.173, -17.203], [2.411, 3.919, -17.135], [2.041, 7.052, -17.049], [-5.587, 7.631, -16.972], [-0.623, 8.295, -16.935], [-3.303, 9.431, -16.979], [0.129, 2.126, -16.898], [-1.806, 4.822, -14.568], [-4.413, 6.188, -14.459], [-2.433, 11.043, -14.495], [3.182, 5.58, -14.369], [0.462, 6.795, -14.417], [-1.401, 1.853, -14.108], [-7.019, 7.49, -14.146], [-2.15, 7.95, -13.804], [0.924, 3.746, -13.912], [-4.027, 3.065, -13.649], [-4.734, 9.36, -13.62], [4.115, 6.679, -11.562], [-4.17, 6.788, -11.51], [-0.054, 6.745, -11.474], [0.027, 4.191, -11.4], [-4.206, 10.88, -11.378], [-4.16, 4.22, -11.302], [2.071, 7.575, -10.311], [-6.31, 7.547, -10.317], [-2.106, 7.603, -10.233], [-2.046, 3.359, -10.185], [-2.103, 10.169, -10.157], [2.051, 3.34, -10.125], [2.081, 6.766, -7.859], [-6.27, 6.763, -7.857], [-2.073, 4.202, -7.799], [-2.09, 6.754, -7.799], [-2.084, 10.991, -7.773], [2.084, 4.211, -7.768], [-4.16, 3.377, -6.601], [0.006, 7.597, -6.639], [-4.167, 10.148, -6.593], [-4.19, 7.593, -6.642], [-0.002, 3.365, -6.59], [-0.009, 0.812, -6.646], [0.0, 6.781, -4.214], [0.0, 4.226, -4.214], [-4.17, 6.781, -4.214], [-4.17, 4.226, -4.214], [0.0, 0.003, -4.214], [-4.17, 11.004, -4.214], [-2.085, 3.392, -3.01], [2.085, 7.615, -3.01], [-2.085, 10.169, -3.01], [-2.085, 7.615, -3.01], [2.085, 3.392, -3.01], [-6.256, 7.615, -3.01], [2.085, 6.781, -0.602], [2.085, 4.226, -0.602], [-2.085, 6.781, -0.602], [-2.085, 4.226, -0.602], [-6.256, 6.781, -0.602], [-2.085, 11.004, -0.602], [0.0, 3.392, 0.602], [0.0, 0.837, 0.602], [-4.17, 3.392, 0.602], [0.0, 7.615, 0.602], [-4.17, 10.169, 0.602], [-4.17, 7.615, 0.602], [0.0, 0.003, 3.01], [-4.17, 11.004, 3.01], [0.0, 6.781, 3.01], [0.0, 4.226, 3.01], [-4.17, 6.781, 3.01], [-4.17, 4.226, 3.01], [2.085, 3.392, 4.214], [-6.256, 7.615, 4.214], [-2.085, 3.392, 4.214], [2.085, 7.615, 4.214], [-2.085, 10.169, 4.214], [-2.085, 7.615, 4.214], [-6.255, 6.757, 6.591], [-2.1, 10.978, 6.643], [2.083, 6.751, 6.587], [2.079, 4.198, 6.646], [-2.076, 6.762, 6.599], [-2.077, 4.205, 6.64], [-4.171, 7.599, 7.77], [-0.003, 0.82, 7.771], [-0.001, 10.136, 7.798], [0.012, 7.587, 7.797], [-4.181, 10.147, 7.852], [-0.0, 3.373, 7.857], [4.137, 6.727, 10.128], [-4.194, 6.764, 10.147], [0.046, 6.741, 10.181], [-4.189, 4.2, 10.236], [-0.009, 4.179, 10.31], [-4.221, 10.931, 10.312], [-2.078, 7.594, 11.287], [2.113, 7.586, 11.404], [-6.287, 7.49, 11.376], [-2.131, 3.366, 11.489], [-2.088, 10.159, 11.5], [2.035, 3.289, 11.561], [-1.925, 6.441, 13.63], [-6.81, 5.958, 13.623], [-4.222, 4.568, 13.796], [3.026, 7.117, 13.902], [0.701, 5.23, 14.088], [-4.927, 10.863, 14.143], [1.088, 2.184, 14.375], [-4.513, 7.653, 14.44], [-1.619, 3.416, 14.425], [-2.317, 9.594, 14.448], [0.279, 8.198, 14.525], [-5.352, 6.073, 17.015], [2.242, 5.537, 16.902], [-2.679, 4.932, 16.985], [-3.473, 11.065, 16.988], [-0.022, 3.702, 17.039], [-7.988, 7.314, 17.163], [1.889, 8.575, 17.092], [-0.789, 9.845, 17.092], [-5.728, 9.187, 17.081], [-3.045, 7.924, 17.188], [-0.397, 6.727, 17.354], [-1.52, 8.182, 20.001], [-1.911, 11.262, 19.958], [-4.563, 12.466, 19.991], [1.148, 6.925, 20.079], [-3.792, 6.31, 20.053], [-6.435, 7.537, 19.933], [-0.759, 2.018, 19.842], [-3.422, 3.254, 19.828], [-4.176, 9.419, 19.799], [1.5, 3.881, 19.855], [-1.159, 5.081, 20.038], [-0.424, 6.783, 22.906], [-0.806, 9.872, 22.731], [-3.459, 11.094, 22.852], [2.236, 5.548, 22.925], [-2.691, 4.936, 22.916], [-5.348, 6.147, 22.868], [-8.018, 7.391, 22.711], [1.835, 8.639, 22.682], [-3.094, 8.012, 22.783], [-5.731, 9.259, 22.602], [-0.04, 3.703, 22.758]]}, "structure_relaxed_in_r2scan": {"lattice_angstrom": [[4.17, 6.778, 0.0], [-8.341, 6.778, 0.0], [4.404, -2.303, 43.022]], "species": ["Cd", "Cd", "Cd", "Cd", "Cd", "Cd", "Cd", "Cd", "Cd", "Cd", "Cd", "Cd", "Cd", "Cd", "Cd", "Cd", "Cd", "Cd", "Cd", "Cd", "Cd", "Cd", "Cd", "Cd", "Cd", "S", "S", "S", "S", "S", "S", "Cd", "Cd", "Cd", "Cd", "Cd", "S", "Cd", "S", "S", "Cd", "S", "Cd", "S", "Cd", "S", "Cd", "S", "Cd", "S", "Cd", "S", "Cd", "S", "Cd", "S", "Cd", "S", "Cd", "S", "Cd", "S", "Cd", "S", "Cd", "S", "Cd", "S", "Cd", "S", "Cd", "S", "Cd", "S", "Cd", "S", "Cd", "S", "Cd", "S", "Cd", "S", "Cd", "S", "Cd", "S", "Cd", "S", "S", "S", "Cd", "S", "Cd", "Cd", "Cd", "Cd", "Cd", "S", "S", "S", "S", "S", "S", "Cd", "Cd", "Cd", "Cd", "Cd", "Cd", "Cd", "Cd", "Cd", "Cd", "Cd", "Cd", "Cd", "Cd", "Cd", "Cd", "Cd", "Cd", "Cd", "Cd", "Cd", "Cd", "Cd", "Cd", "Cd", "Cd", "Cd", "Cd", "Cd", "Cd", "Cd", "Cd", "Cd", "Cd", "Cd", "Cd", "Cd", "Cd", "Cd", "Cd", "Cd", "Cd", "Cd", "Cd", "Cd", "Cd", "Cd"], "cartesian_positions_angstrom": [[-2.5, 3.244, -17.375], [-3.658, 12.465, -17.239], [-5.163, 4.432, -17.325], [-2.905, 6.32, -17.169], [-0.219, 5.084, -17.214], [2.412, 3.854, -17.321], [2.05, 6.973, -17.058], [-5.583, 7.559, -17.046], [-0.623, 8.172, -17.074], [-3.29, 9.375, -16.978], [0.151, 2.048, -16.912], [-1.789, 4.928, -14.441], [-4.417, 6.268, -14.448], [-2.467, 11.122, -14.455], [3.172, 5.587, -14.352], [0.485, 6.841, -14.387], [-1.414, 1.905, -14.168], [-7.018, 7.548, -14.134], [-2.125, 8.052, -13.912], [0.89, 3.768, -13.852], [-4.032, 3.17, -13.692], [-4.737, 9.421, -13.581], [4.122, 6.705, -11.594], [-4.185, 6.828, -11.509], [-0.058, 6.785, -11.439], [0.036, 4.241, -11.333], [-4.209, 10.906, -11.321], [-4.164, 4.257, -11.286], [2.084, 7.609, -10.306], [-6.322, 7.572, -10.292], [-2.118, 7.635, -10.225], [-2.055, 3.388, -10.184], [-2.09, 10.196, -10.142], [2.058, 3.356, -10.089], [2.084, 6.783, -7.874], [-6.271, 6.772, -7.858], [-2.077, 4.215, -7.783], [-2.092, 6.762, -7.814], [-2.083, 11.005, -7.748], [2.083, 4.235, -7.731], [-4.16, 3.371, -6.603], [0.004, 7.6, -6.637], [-4.164, 10.143, -6.595], [-4.188, 7.598, -6.635], [-0.007, 3.365, -6.593], [-0.011, 0.821, -6.638], [0.0, 6.781, -4.214], [0.0, 4.226, -4.214], [-4.17, 6.781, -4.214], [-4.17, 4.226, -4.214], [0.0, 0.003, -4.214], [-4.17, 11.004, -4.214], [-2.085, 3.392, -3.01], [2.085, 7.615, -3.01], [-2.085, 10.169, -3.01], [-2.085, 7.615, -3.01], [2.085, 3.392, -3.01], [-6.256, 7.615, -3.01], [2.085, 6.781, -0.602], [2.085, 4.226, -0.602], [-2.085, 6.781, -0.602], [-2.085, 4.226, -0.602], [-6.256, 6.781, -0.602], [-2.085, 11.004, -0.602], [0.0, 3.392, 0.602], [0.0, 0.837, 0.602], [-4.17, 3.392, 0.602], [0.0, 7.615, 0.602], [-4.17, 10.169, 0.602], [-4.17, 7.615, 0.602], [0.0, 0.003, 3.01], [-4.17, 11.004, 3.01], [0.0, 6.781, 3.01], [0.0, 4.226, 3.01], [-4.17, 6.781, 3.01], [-4.17, 4.226, 3.01], [2.085, 3.392, 4.214], [-6.256, 7.615, 4.214], [-2.085, 3.392, 4.214], [2.085, 7.615, 4.214], [-2.085, 10.169, 4.214], [-2.085, 7.615, 4.214], [-6.254, 6.728, 6.58], [-2.097, 10.962, 6.638], [2.08, 6.732, 6.58], [2.076, 4.19, 6.638], [-2.074, 6.736, 6.591], [-2.079, 4.19, 6.64], [-4.172, 7.581, 7.731], [-0.001, 0.812, 7.72], [-0.002, 10.114, 7.809], [0.009, 7.57, 7.767], [-4.184, 10.123, 7.841], [0.001, 3.358, 7.865], [4.141, 6.669, 10.059], [-4.192, 6.725, 10.102], [0.03, 6.693, 10.147], [-4.192, 4.168, 10.234], [0.013, 4.143, 10.304], [-4.227, 10.89, 10.278], [-2.089, 7.539, 11.233], [2.117, 7.538, 11.296], [-6.299, 7.417, 11.301], [-2.122, 3.302, 11.43], [-2.098, 10.103, 11.474], [2.059, 3.218, 11.57], [-1.948, 6.554, 13.665], [-6.813, 6.016, 13.605], [-4.206, 4.643, 13.819], [2.988, 7.151, 13.81], [0.683, 5.313, 14.14], [-4.945, 10.92, 14.074], [1.073, 2.209, 14.287], [-4.555, 7.737, 14.374], [-1.591, 3.464, 14.34], [-2.331, 9.676, 14.385], [0.286, 8.33, 14.358], [-5.348, 6.107, 17.084], [2.247, 5.529, 16.968], [-2.686, 4.903, 17.128], [-3.461, 11.075, 16.949], [-0.03, 3.682, 16.951], [-8.001, 7.332, 17.288], [1.878, 8.575, 16.995], [-0.791, 9.831, 17.028], [-5.731, 9.195, 17.045], [-3.042, 7.938, 17.141], [-0.393, 6.732, 17.402], [-1.547, 8.152, 19.99], [-1.912, 11.237, 20.051], [-4.573, 12.446, 20.122], [1.122, 6.899, 20.221], [-3.808, 6.301, 20.265], [-6.447, 7.518, 20.003], [-0.781, 1.993, 19.858], [-3.443, 3.212, 19.805], [-4.18, 9.405, 19.742], [1.492, 3.844, 19.898], [-1.174, 5.043, 20.08], [-0.394, 6.839, 23.125], [-0.765, 9.912, 22.781], [-3.436, 11.117, 22.928], [2.254, 5.577, 23.148], [-2.659, 4.976, 23.106], [-5.336, 6.193, 23.101], [-7.997, 7.447, 22.944], [1.869, 8.686, 22.725], [-3.071, 8.068, 22.889], [-5.706, 9.289, 22.657], [-0.013, 3.75, 22.808]]}}, {"contact_face": "(0001)", "contact_strains_percent": [6.3, -0.2], "area_angstrom2": 56.5, "formula": "Cd70S28", "electron_barrier_eV": 0.33, "hole_barrier_eV": 1.84, "interface_energy_J_per_m2": 0.45, "k_mesh": [4, 4, 1], "largest_force_eV_per_angstrom": 0.08, "relaxation_settled": true, "thickest_mixed_layer_angstrom": 0.0, "contact_atoms": 42, "contact_atoms_over_3.6_angstrom_from_the_semiconductors": 32, "structure_from_the_learned_potential": {"lattice_angstrom": [[4.17, 6.778, 0.0], [-4.17, 6.778, 0.0], [-1.142, 4.194, 41.89]], "species": ["Cd", "Cd", "Cd", "Cd", "Cd", "Cd", "Cd", "Cd", "Cd", "Cd", "Cd", "Cd", "Cd", "Cd", "Cd", "Cd", "S", "S", "S", "S", "Cd", "Cd", "Cd", "S", "Cd", "S", "Cd", "S", "Cd", "S", "Cd", "S", "Cd", "S", "Cd", "S", "Cd", "S", "Cd", "S", "Cd", "S", "Cd", "S", "Cd", "S", "Cd", "S", "Cd", "S", "Cd", "S", "Cd", "S", "Cd", "S", "Cd", "S", "S", "Cd", "S", "Cd", "Cd", "Cd", "S", "S", "S", "S", "Cd", "Cd", "Cd", "Cd", "Cd", "Cd", "Cd", "Cd", "Cd", "Cd", "Cd", "Cd", "Cd", "Cd", "Cd", "Cd", "Cd", "Cd", "Cd", "Cd", "Cd", "Cd", "Cd", "Cd", "Cd", "Cd", "Cd", "Cd", "Cd", "Cd"], "cartesian_positions_angstrom": [[-1.594, 3.278, -17.023], [-0.991, 6.209, -16.943], [1.961, 7.186, -16.931], [-3.386, 8.134, -16.923], [0.162, 11.98, -16.901], [1.338, 4.218, -16.838], [-0.442, 9.112, -16.722], [3.896, 6.828, -14.383], [-2.072, 4.798, -14.364], [0.969, 5.8, -14.303], [1.508, 8.72, -14.114], [-1.506, 7.712, -14.029], [-0.946, 10.619, -13.93], [0.28, 2.856, -13.614], [0.04, 6.726, -11.572], [-4.127, 6.755, -11.451], [-0.038, 10.975, -11.409], [0.017, 4.142, -11.317], [2.087, 7.57, -10.287], [-2.021, 7.569, -10.277], [2.045, 10.127, -10.202], [-2.051, 10.134, -10.11], [2.087, 6.77, -7.84], [-2.099, 4.197, -7.813], [-2.076, 6.75, -7.832], [2.084, 4.216, -7.751], [-0.02, 3.372, -6.598], [0.007, 0.815, -6.646], [0.004, 10.147, -6.589], [0.003, 7.592, -6.638], [0.0, 0.003, -4.214], [0.0, 11.004, -4.214], [0.0, 6.781, -4.214], [0.0, 4.226, -4.214], [2.085, 3.392, -3.01], [-2.085, 7.615, -3.01], [-2.085, 3.392, -3.01], [2.085, 7.615, -3.01], [-2.085, 6.781, -0.602], [-2.085, 4.226, -0.602], [2.085, 6.781, -0.602], [2.085, 4.226, -0.602], [0.0, 10.169, 0.602], [0.0, 7.615, 0.602], [0.0, 3.392, 0.602], [0.0, 0.837, 0.602], [0.0, 6.781, 3.01], [0.0, 4.226, 3.01], [0.0, 0.003, 3.01], [0.0, 11.004, 3.01], [-2.085, 3.392, 4.214], [2.085, 7.615, 4.214], [2.085, 3.392, 4.214], [-2.085, 7.615, 4.214], [2.074, 6.759, 6.596], [2.099, 4.203, 6.648], [-2.069, 6.764, 6.592], [-2.078, 4.208, 6.636], [0.004, 0.834, 7.747], [0.018, 10.143, 7.835], [-0.0, 7.591, 7.817], [0.004, 3.385, 7.837], [-4.121, 6.762, 10.107], [-0.007, 6.741, 10.207], [0.06, 10.976, 10.278], [-0.014, 4.188, 10.284], [2.126, 7.543, 11.326], [-2.096, 7.605, 11.372], [-2.058, 10.152, 11.413], [2.103, 10.114, 11.566], [2.552, 6.438, 13.675], [-2.857, 7.448, 13.933], [0.756, 11.321, 14.048], [-0.388, 5.571, 14.241], [-0.979, 2.644, 14.296], [1.955, 3.632, 14.353], [0.168, 8.424, 14.383], [-2.367, 5.943, 16.746], [-0.585, 1.038, 16.828], [3.04, 4.953, 16.902], [-1.749, 8.807, 16.922], [1.268, 9.82, 16.984], [0.047, 3.984, 16.968], [0.666, 6.881, 17.046], [0.169, 8.479, 19.659], [0.745, 11.374, 19.607], [2.562, 6.529, 19.636], [-2.816, 7.492, 19.522], [-1.021, 2.64, 19.628], [1.936, 3.638, 19.622], [-0.462, 5.557, 19.62], [0.68, 6.868, 22.314], [1.271, 9.784, 22.339], [3.064, 4.959, 22.331], [-2.303, 5.907, 22.223], [-0.535, 1.066, 22.325], [-1.695, 8.816, 22.223], [0.094, 3.961, 22.294]]}, "structure_relaxed_in_r2scan": {"lattice_angstrom": [[4.17, 6.778, 0.0], [-4.17, 6.778, 0.0], [-1.128, 4.177, 42.137]], "species": ["Cd", "Cd", "Cd", "Cd", "Cd", "Cd", "Cd", "Cd", "Cd", "Cd", "Cd", "Cd", "Cd", "Cd", "Cd", "Cd", "S", "S", "S", "S", "Cd", "Cd", "Cd", "S", "Cd", "S", "Cd", "S", "Cd", "S", "Cd", "S", "Cd", "S", "Cd", "S", "Cd", "S", "Cd", "S", "Cd", "S", "Cd", "S", "Cd", "S", "Cd", "S", "Cd", "S", "Cd", "S", "Cd", "S", "Cd", "S", "Cd", "S", "S", "Cd", "S", "Cd", "Cd", "Cd", "S", "S", "S", "S", "Cd", "Cd", "Cd", "Cd", "Cd", "Cd", "Cd", "Cd", "Cd", "Cd", "Cd", "Cd", "Cd", "Cd", "Cd", "Cd", "Cd", "Cd", "Cd", "Cd", "Cd", "Cd", "Cd", "Cd", "Cd", "Cd", "Cd", "Cd", "Cd", "Cd"], "cartesian_positions_angstrom": [[-1.597, 3.307, -17.029], [-1.042, 6.205, -16.935], [1.938, 7.186, -16.997], [-3.406, 8.168, -16.943], [0.162, 11.999, -16.906], [1.363, 4.257, -16.919], [-0.441, 9.124, -16.732], [3.968, 6.827, -14.32], [-2.035, 4.83, -14.27], [1.03, 5.777, -14.301], [1.594, 8.709, -14.181], [-1.434, 7.756, -14.087], [-0.806, 10.642, -13.875], [0.361, 2.898, -13.674], [-0.022, 6.662, -11.626], [-4.162, 6.78, -11.369], [-0.065, 11.002, -11.332], [-0.002, 4.079, -11.312], [2.009, 7.561, -10.291], [-2.025, 7.564, -10.255], [2.026, 10.11, -10.19], [-2.08, 10.119, -10.082], [2.069, 6.764, -7.856], [-2.099, 4.186, -7.796], [-2.08, 6.735, -7.836], [2.075, 4.218, -7.724], [-0.024, 3.348, -6.594], [-0.006, 0.802, -6.648], [-0.0, 10.135, -6.591], [-0.006, 7.59, -6.63], [0.0, 0.003, -4.214], [0.0, 11.004, -4.214], [0.0, 6.781, -4.214], [0.0, 4.226, -4.214], [2.085, 3.392, -3.01], [-2.085, 7.615, -3.01], [-2.085, 3.392, -3.01], [2.085, 7.615, -3.01], [-2.085, 6.781, -0.602], [-2.085, 4.226, -0.602], [2.085, 6.781, -0.602], [2.085, 4.226, -0.602], [0.0, 10.169, 0.602], [0.0, 7.615, 0.602], [0.0, 3.392, 0.602], [0.0, 0.837, 0.602], [0.0, 6.781, 3.01], [0.0, 4.226, 3.01], [0.0, 0.003, 3.01], [0.0, 11.004, 3.01], [-2.085, 3.392, 4.214], [2.085, 7.615, 4.214], [2.085, 3.392, 4.214], [-2.085, 7.615, 4.214], [2.069, 6.736, 6.589], [2.093, 4.192, 6.646], [-2.072, 6.753, 6.592], [-2.085, 4.209, 6.627], [-0.005, 0.833, 7.711], [0.017, 10.132, 7.84], [0.001, 7.586, 7.788], [-0.008, 3.377, 7.839], [-4.153, 6.743, 10.069], [-0.012, 6.728, 10.18], [0.065, 10.969, 10.261], [-0.064, 4.185, 10.264], [2.114, 7.494, 11.31], [-2.118, 7.62, 11.269], [-2.084, 10.16, 11.332], [2.078, 10.071, 11.604], [2.617, 6.493, 13.723], [-2.736, 7.462, 13.842], [0.834, 11.371, 14.095], [-0.323, 5.571, 14.244], [-0.891, 2.641, 14.236], [2.034, 3.655, 14.272], [0.216, 8.447, 14.246], [-2.351, 5.931, 16.814], [-0.556, 1.057, 16.787], [3.025, 4.97, 16.914], [-1.765, 8.808, 16.848], [1.229, 9.802, 16.911], [0.024, 3.99, 16.958], [0.682, 6.89, 17.02], [0.188, 8.472, 19.649], [0.783, 11.362, 19.632], [2.584, 6.521, 19.69], [-2.792, 7.482, 19.585], [-0.973, 2.637, 19.651], [1.988, 3.622, 19.704], [-0.434, 5.551, 19.639], [0.586, 6.886, 22.431], [1.208, 9.797, 22.378], [2.963, 4.958, 22.473], [-2.388, 5.922, 22.382], [-0.618, 1.074, 22.434], [-1.782, 8.826, 22.329], [0.012, 3.981, 22.37]]}}], "notes_on_the_results": {"notes": ["the calculated gap is 0.2 to 0.4 eV narrower than the measured one"]}, "run_times": ["structure search with the learned potential PET-MAD, 2 runs (98 to 150 atoms): 352 to 513 s each on 16 vCPUs (Intel Xeon).", "r²SCAN relaxation in our DFT code, 2 runs (98 to 150 atoms): 183 to 334 s each on 16 vCPUs (AMD EPYC).", "r²SCAN single point in our DFT code (150 atoms): 652 s on 60 vCPUs (AMD EPYC).", "r²SCAN single point in our DFT code (98 atoms): 191 s on 16 vCPUs (AMD EPYC)."]}